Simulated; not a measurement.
{"formula": "LiTaO2", "space_group": "P6_3/mmc", "property": "point defect", "of": {"defect": "S on O's site"}, "method": {"name": "r²SCAN supercell at one k-point, searched from several starting structures in PBEsol, corrected for its size, and set against HSE06's band edges", "program": "VASP 6.6.1, with our DFT code for the band edges and the permittivity, and pydefect 0.10.1 for the correction", "known_error": "This sort of defect wasn't checked systematically, but donors' levels deeper than 0.1 eV were 0.4 eV from measured ones on average, and anion vacancies' 0.6 eV; formation energies were 0.5 eV off for Schottky and Frenkel pairs, nearly all in halides, and a like calculation of neutral oxygen vacancies was 0.8 eV off."}, "notes": ["Charges from +2 to −2 were calculated, in a supercell of 96 atoms whose images lie 10.0 Å apart. There, at one mean-value k-point, away from Γ, VASP relaxed 15 defect structures with PBEsol, and then, with r²SCAN, the best at each charge that the defect held. A relaxation stops, often at its first step in the second functional, once it is predicted to gain under 4 meV more in the first or 8 meV in the second, and that gain is counted. One that runs out of steps may have up to 50 meV left. The size correction (after Kumagai and Oba) uses a static permittivity of 8.7 to 16.7 by axis.", "O₂ is taken as no richer than at 1000 K and 1 bar, and all else is at 0 K.", "The remaining notes are on the crystal's structure and ground state.", "The gap in r²SCAN is typically 20 to 30% too narrow, by our tests.", "With spin–orbit coupling a gap in r²SCAN is usually too narrow, so it needn't be nearer the real one than the gap without."], "structure": {"cell": {"a": 2.891, "c": 10.48}, "sites": [["Li", "2a", 0, 0, 0], ["Ta", "2c", "1/3", "2/3", 0.25], ["O", "4f", "1/3", "2/3", 0.6227]], "relaxed_in": "r²SCAN", "starting_structure": "a calculated one from the Alexandria database"}, "values": {"host_band_gap_eV": 2.69, "stable_charges": [0], "transition_levels": [], "formation_energy_with_fermi_level_at_valence_band_top_eV": {"0": 1.79, "-1": 4.52, "-2": 7.37}, "formation_energy_with_fermi_level_in_mid_gap_eV": 1.79, "growth_for_these_energies": {"favours_the_defect": "most", "chemical_potentials_from_elements_at_0_K_eV": {"S": -2.11, "O": -4.39}, "in_equilibrium_with": ["solid LiTaS₂ from the Materials Project"]}}, "ground_state": {"method": "r²SCAN", "program": "our DFT code", "energy_above_hull_meV_per_atom": 0, "magnetic_order": "none"}, "notes_on_the_results": {"notes": ["Aligned by the mean electrostatic potential, HSE06's valence-band top lies 0.30 eV below r²SCAN's, and its conduction-band bottom 0.28 eV above r²SCAN's, whose gap is 2.12 eV with the supercell's settings. These values leave out spin–orbit coupling, which narrows the ground state's gap by 0.22 eV. Unless it is said below, a deep level stays put while those edges move, so its depth changes by that edge's shift.", "The defect is neutral at every Fermi level, with no level in the gap. No negative state was found to be stable in the gap (though the crossing (0/−1) lies only 0.03 eV inside the conduction band).", "At a charge of 0, it has 3 Li at 2.23 Å and 3 Ta at 2.38 Å, where O had 3 Li at 2.11 Å and 3 Ta at 2.14 Å, and lies 0.3 Å off the site.", "At a charge of −1 and −2, where it isn't stable, the last carriers may be the band's own, which only so small a cell holds near the defect. An electron that might trap itself beside it wasn't sought. Only the nearest neighbours are listed, so longer bonds may be left out. In such a compound of Ta, HSE06's gap may be too wide as well as too narrow, and the levels' depths err with it. The edges' error also passes into the formation energies of charged states, and of those with a shallow or localised carrier."]}, "run_times": {"this_property": ["Our DFT code, r²SCAN single point (8 atoms, 192 k-points): 3 s on 4 vCPUs (Intel Xeon 6975P-C).", "Our DFT code, HSE06 single point with band energies (8 atoms, 192 k-points, bands at 3 k-points): 24 s on 16 vCPUs (AMD EPYC).", "Our DFT code, r²SCAN single point with band energies (8 atoms, 300 k-points, bands at 4 k-points): 6 s on 4 vCPUs (AMD EPYC).", "Our DFT code, r²SCAN DFPT Γ-point phonons, permittivity and Born charges with their ground state (8 atoms, 243 k-points, further k-points of its own for the field's response): 12 s on 16 vCPUs (AMD EPYC).", "pydefect, finite-size charge corrections, 20 runs: 2 to 4 s each on 4 vCPUs, summing to 52 s.", "Its runs, timed or not, include those on the perfect crystal, and any on an element, but not those behind its hull of competing phases."]}}